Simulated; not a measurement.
{"formula": "Hf4CN", "space_group": "Imma", "property": "relaxed structure and formation energy", "method": {"name": "r²SCAN", "program": "dft", "known_error": "On alloys and other crystals with few anions or none in our tests, it missed measured formation enthalpies by 0.05 eV per atom and volumes by 1.5% on average. Its competing phases and elements may have used any of our builds. Put on one zero, their energies agreed within 0.13 meV per atom in nine of ten, but about one magnetic run in fifty ended in another state."}, "notes": ["A learned potential took the relaxation's first steps, and DFT finished it. No distortion of lower symmetry was looked for, except any that an order of spins or orbitals brings, so the crystal may be unstable against one.", "The values with spin–orbit coupling rest on a further run, with no atom moved. All the others leave it out.", "The hull is built from a list of measured and predicted phases of these elements, in the same method. Most of those were relaxed by a learned potential and then loosely by DFT, which in a few left the potential's cell as it was.", "In our tests the cohesive energies of 22 transition metals missed by 0.4 eV per atom on average, and a compound carries its elements' errors in proportion.", "The states at the Fermi level are averaged over about 0.1 eV.", "A label such as Hf1 counts that element's sites, in the structure's order.", "The formation energy is relative to hcp Hf, graphite and N₂ molecules."], "structure": {"cell": {"a": 6.457, "b": 6.476, "c": 9.102}, "sites": [["Hf", "8h", 0, 0.0091, 0.2473], ["Hf", "8i", 0.2447, 0.25, 0.0031], ["C", "4a", 0, 0, 0], ["N", "4c", 0.25, 0.25, 0.25]], "relaxed_in": "r²SCAN", "before_relaxation": {"source": "a calculated one from the Alexandria database", "space_group": "Imma", "cell": {"a": 6.495, "b": 6.506, "c": 9.104}, "sites": [["Hf", "8h", 0, 0.0106, 0.2473], ["Hf", "8i", 0.2433, 0.25, 0.0031], ["C", "4a", 0, 0, 0], ["N", "4c", 0.25, 0.25, 0.25]]}}, "values": {"formation_energy_eV_per_atom": -1.028, "energy_above_hull_meV_per_atom": 52, "cohesive_energy_eV_per_atom": 7.34, "band_gap_eV": 0.0, "states_at_fermi_level_per_eV_per_atom": 0.61, "unenhanced_sommerfeld_coefficient_mJ_per_K2_per_mol_of_atoms": 1.45, "density_g_per_cm3": 12.91, "volume_Å3_per_atom": 15.86, "magnetic_order": "none", "formation_energy_with_spin_orbit_eV_per_atom": -1.03, "band_gap_with_spin_orbit_eV": 0.0, "states_at_fermi_level_with_spin_orbit_per_eV_per_atom": 0.63, "dimensions_of_bonding": 3, "is_polar": false, "nearest_neighbours_Å": {"Hf–N": 2.24, "Hf–C": 2.25}, "neighbours": {"Hf1": "2 N at 2.24 Å, 1 C at 2.25 Å and 12 Hf at 3.12 to 3.36 Å", "Hf2": "1 N at 2.25 Å, 2 C at 2.26 Å and 12 Hf at 3.14 to 3.31 Å", "C": "6 Hf (2 at 2.25 and 4 at 2.26 Å) [CHf₆ octahedron]", "N": "6 Hf (4 at 2.24 and 2 at 2.25 Å) [NHf₆ octahedron]"}, "lowest_mixture_of_other_formulas": [{"formula": "Hf3N", "space_group": "P6_322", "share_of_atoms": 0.556, "formation_energy_eV_per_atom": -1.051, "structure_is_from": "Alexandria"}, {"formula": "Hf3C2", "space_group": "Fddd", "share_of_atoms": 0.278, "formation_energy_eV_per_atom": -0.929, "structure_is_from": "Alexandria"}, {"formula": "Hf3C2N", "space_group": "Immm", "share_of_atoms": 0.167, "formation_energy_eV_per_atom": -1.428, "structure_is_from": "Alexandria"}], "energy_above_that_mixture_meV_per_atom": 52}, "notes_on_the_results": {"notes": ["Through its 1 C and 2 N, Hf1 shares edges with 3 Hf, and corners with 9 Hf (Hf–N/C–Hf 91 to 180°). Through its 2 C and 1 N, Hf2 shares edges with 3 Hf, and corners with 9 Hf (Hf–N/C–Hf 91 to 180°).", "Another structure of this formula, one from Alexandria in space group I4_1md, lies 14 meV per atom below the crystal. That structure has a formation energy of −1.042 eV per atom and 15.8 Å³ per atom, and is listed with 12 atoms in its primitive cell. On its own mesh of k-points, that structure's gap is zero in r²SCAN.", "No lower state came from starting with parallel spins."]}, "run_times": {"relaxation_and_ground_state": ["The learned potential PET-MAD, first guess at the structure, which DFT may not use (12 atoms): 10 s on 4 vCPUs (AMD EPYC).", "r²SCAN single point, 4 runs (12 atoms): from 18 s (200 k-points, light settings) to 33 s (200 k-points, spin-polarised, light settings) on 4 vCPUs (AMD EPYC), summing to 1.7 min.", "r²SCAN single point (12 atoms, 480 k-points): 13 s on 16 vCPUs (AMD EPYC).", "r²SCAN relaxation, 2 runs (12 atoms): 16 s (192 k-points, 8 steps) and 24 s (480 k-points, 5 steps) on 16 vCPUs (AMD EPYC).", "r²SCAN single point with band energies (12 atoms, 6×6×6 k-mesh, bands at 176 k-points): 17 s on 16 vCPUs (AMD EPYC).", "r²SCAN single point with density of states (12 atoms, 5×5×5 k-mesh, 10×10×10 k-mesh for the density of states): 20 s on 16 vCPUs (AMD EPYC).", "r²SCAN+SOC single point with density of states (12 atoms, 5×5×5 k-mesh, 10×10×10 k-mesh for the density of states): 52 s on 16 vCPUs (AMD EPYC).", "Together these used 45 vCPU-minutes."]}}